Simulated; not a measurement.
{"series": "dissociative adsorption, as the site changes (reaction: Zn(C₂H₅)₂(g) → ZnC₂H₅* + C₂H₅*; crystal: GaAs; face: (110); cover of the other sites: none)", "what_changes": "the site", "about": "These values are gathered from the members' own records, and the series may have further members that aren't given here. A pair of members is compared in the methods that have both. The methods disagree on it if two put it in opposite orders, each by more than any stated margin, and it's otherwise too close to tell if one is within that margin. Signs are counted likewise. A percentage is null where the mean size is within the margin. Agreement between methods doesn't show that they're right.", "quantities": [{"quantity": "the adsorption energy, in eV", "methods_and_checks": ["Plane-wave PAW DFT on slabs in the DFT code, with no zero-point terms. A learned potential proposed the structures, r²SCAN+rVV10 converged them, and any other method is a single point on those. This sort of step missed our check against measurements. Against 3 measured activation energies of hydrides' and HCl's sticking on Si(001) and Ge(001), with zero-point terms added and the lowest of our mechanisms for each, r²SCAN+rVV10 was off by 0.33 eV on average (98% of their mean size), and too low in each. On the same structures the error was 0.26 eV (77%) in HSE06-D3(BJ), 0.21 eV (62%) in rev-vdW-DF2, 0.19 eV (57%) in RPBE. An apparent activation energy of sticking is only a rough measure of the saddle's energy from the gas. RPBE has no dispersion term, so can put a state that dispersion binds, as it does a large adsorbed molecule, far too high. The methods' agreement is therefore also counted without it."], "members": [{"member": "at two bonded surface atoms (bare Ga and bare As)", "r²SCAN+rVV10": -1.0, "HSE06-D3(BJ)": -1.14, "rev-vdW-DF2": -0.71, "RPBE": 0.34, "ωB97M-V": -0.98}, {"member": "at two top atoms that face each other across a trough (bare Ga and bare As)", "r²SCAN+rVV10": -1.0, "HSE06-D3(BJ)": -1.14, "rev-vdW-DF2": -0.71, "RPBE": 0.35, "ωB97M-V": -0.97}], "agreement": {"margin": 0.03, "all methods but RPBE": {"on_each_member's_sign": {"agree": 2, "disagree": 0}, "on_each_pair's_order": {"agree": 0, "disagree": 0, "too_close_to_tell": 1}}, "all methods": {"on_each_member's_sign": {"agree": 0, "disagree": 2}, "on_each_pair's_order": {"agree": 0, "disagree": 0, "too_close_to_tell": 1}}, "HSE06-D3(BJ) against r²SCAN+rVV10": {"on_each_member's_sign": {"agree": 2, "disagree": 0}, "on_each_pair's_order": {"agree": 0, "disagree": 0, "too_close_to_tell": 1}, "mean_difference": -0.14, "mean_absolute_difference_as_percent_of_the_mean_size": 14.0, "mean_absolute_difference_in_changes_between_members_as_percent_of_their_mean_size": null}, "rev-vdW-DF2 against r²SCAN+rVV10": {"on_each_member's_sign": {"agree": 2, "disagree": 0}, "on_each_pair's_order": {"agree": 0, "disagree": 0, "too_close_to_tell": 1}, "mean_difference": 0.29, "mean_absolute_difference_as_percent_of_the_mean_size": 29.0, "mean_absolute_difference_in_changes_between_members_as_percent_of_their_mean_size": null}, "ωB97M-V against r²SCAN+rVV10": {"on_each_member's_sign": {"agree": 2, "disagree": 0}, "on_each_pair's_order": {"agree": 0, "disagree": 0, "too_close_to_tell": 1}, "mean_difference": 0.025, "mean_absolute_difference_as_percent_of_the_mean_size": 2.5, "mean_absolute_difference_in_changes_between_members_as_percent_of_their_mean_size": null}, "RPBE against r²SCAN+rVV10": {"on_each_member's_sign": {"agree": 0, "disagree": 2}, "on_each_pair's_order": {"agree": 0, "disagree": 0, "too_close_to_tell": 1}, "mean_difference": 1.35, "mean_absolute_difference_as_percent_of_the_mean_size": 134.5, "mean_absolute_difference_in_changes_between_members_as_percent_of_their_mean_size": null}}}, {"quantity": "the reaction energy, in eV", "methods_and_checks": ["Plane-wave PAW DFT on slabs in the DFT code, with no zero-point terms. A learned potential proposed the structures, r²SCAN+rVV10 converged them, and any other method is a single point on those. This sort of step missed our check against measurements. Against 3 measured activation energies of hydrides' and HCl's sticking on Si(001) and Ge(001), with zero-point terms added and the lowest of our mechanisms for each, r²SCAN+rVV10 was off by 0.33 eV on average (98% of their mean size), and too low in each. On the same structures the error was 0.26 eV (77%) in HSE06-D3(BJ), 0.21 eV (62%) in rev-vdW-DF2, 0.19 eV (57%) in RPBE. An apparent activation energy of sticking is only a rough measure of the saddle's energy from the gas. RPBE has no dispersion term, so can put a state that dispersion binds, as it does a large adsorbed molecule, far too high. The methods' agreement is therefore also counted without it."], "members": [{"member": "at two bonded surface atoms (bare Ga and bare As)", "r²SCAN+rVV10": -1.58, "HSE06-D3(BJ)": -1.81, "rev-vdW-DF2": -1.29, "RPBE": -0.34, "ωB97M-V": -1.63}, {"member": "at two top atoms that face each other across a trough (bare Ga and bare As)", "r²SCAN+rVV10": -1.3, "HSE06-D3(BJ)": -1.5, "rev-vdW-DF2": -1.01, "RPBE": 0.08, "ωB97M-V": -1.33}], "agreement": {"margin": 0.03, "all methods but RPBE": {"on_each_member's_sign": {"agree": 2, "disagree": 0}, "on_each_pair's_order": {"agree": 1, "disagree": 0}}, "all methods": {"on_each_member's_sign": {"agree": 1, "disagree": 1}, "on_each_pair's_order": {"agree": 1, "disagree": 0}}, "HSE06-D3(BJ) against r²SCAN+rVV10": {"on_each_member's_sign": {"agree": 2, "disagree": 0}, "on_each_pair's_order": {"agree": 1, "disagree": 0}, "mean_difference": -0.215, "mean_absolute_difference_as_percent_of_the_mean_size": 14.9, "mean_absolute_difference_in_changes_between_members_as_percent_of_their_mean_size": 10.7}, "rev-vdW-DF2 against r²SCAN+rVV10": {"on_each_member's_sign": {"agree": 2, "disagree": 0}, "on_each_pair's_order": {"agree": 1, "disagree": 0}, "mean_difference": 0.29, "mean_absolute_difference_as_percent_of_the_mean_size": 20.1, "mean_absolute_difference_in_changes_between_members_as_percent_of_their_mean_size": 0.0}, "ωB97M-V against r²SCAN+rVV10": {"on_each_member's_sign": {"agree": 2, "disagree": 0}, "on_each_pair's_order": {"agree": 1, "disagree": 0}, "mean_difference": -0.04, "mean_absolute_difference_as_percent_of_the_mean_size": 2.8, "mean_absolute_difference_in_changes_between_members_as_percent_of_their_mean_size": 7.1}, "RPBE against r²SCAN+rVV10": {"on_each_member's_sign": {"agree": 1, "disagree": 1}, "on_each_pair's_order": {"agree": 1, "disagree": 0}, "mean_difference": 1.31, "mean_absolute_difference_as_percent_of_the_mean_size": 91.0, "mean_absolute_difference_in_changes_between_members_as_percent_of_their_mean_size": 50.0}}}]}